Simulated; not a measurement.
{"formula": "WO3", "space_group": "P2_1/c", "property": "the gap's shift by zero-point motion and by warming, and its slope", "method": {"name": "the gap with temperature, starting from the crystal as relaxed in r²SCAN", "program": "VASP 6.6.1; our DFT code; the learned potential PET-OMAD; the learned potential PET-MAD", "settings": {"functional": "r2SCAN"}, "run_in": "r²SCAN", "in_general": "Second-order perturbation theory (Allen, Heine and Cardona, non-adiabatic) shifts the ground state's band edges by PBEsol's or r²SCAN's harmonic phonons, corrected for long polar waves. Thermal expansion comes from a learned potential, which relaxes the crystal itself, and its effect from the ground state's method. Anharmonicity, spin–orbit coupling and excitons are omitted. PBE's zero-point shifts mostly lie within 25% of measured ones (Miglio and others, 2020), and slopes are usually too gentle. A run that names no functional takes r²SCAN where the tool allows that for the crystal, and otherwise PBEsol. In our tests on 15 crystals, r²SCAN's zero-point shifts were 40% over measured ones at the median. PBEsol's shifts are ABINIT's or Quantum ESPRESSO 7.5's, with our own pseudopotentials. r²SCAN's are VASP's, from displaced supercells. Our scripts join the sums and work out α, the expansion, supercells' force constants and, outside ABINIT, the longest waves."}, "values": {"zero-point_shift_of_the_gap_with_r²SCAN's_phonons_in_meV": null, "shift_of_the_gap_at_300_K_from_the_static_crystal's_with_r²SCAN's_phonons_in_meV": null, "change_of_the_gap_with_temperature_near_300_K_with_r²SCAN's_phonons_in_meV/K": null, "change_of_the_gap_with_temperature_near_300_K_at_a_fixed_lattice_with_r²SCAN's_phonons_in_meV/K": null, "zero-point_shift_of_the_gap_at_a_fixed_lattice_with_r²SCAN's_phonons_in_meV": null, "shift_of_the_gap_at_300_K_at_a_fixed_lattice_with_r²SCAN's_phonons_in_meV": null, "band_gap_at_300_K_with_r²SCAN's_phonons_in_eV": null, "Fröhlich_coupling_α_of_the_more_strongly_coupled_carrier_with_r²SCAN's_phonons": null}, "structure": {"cell": {"a": 7.341, "b": 7.554, "c": 10.603, "beta": 133.12}, "sites": [["W", "4e", 0.0331, 0.0301, 0.2807], ["W", "4e", 0.4688, 0.5255, 0.7168], ["O", "4e", 0.0229, 0.2406, 0.7352], ["O", "4e", 0.2134, 0.0107, 0.9951], ["O", "4e", 0.2237, 0.0356, 0.5055], ["O", "4e", 0.2787, 0.5339, 0.2787], ["O", "4e", 0.2801, 0.5336, 0.7807], ["O", "4e", 0.5025, 0.7405, 0.2205]], "relaxed_in": "r²SCAN", "starting_structure": "a measured one from the Crystallography Open Database"}, "notes_on_the_results": {"notes": ["The gap with temperature, by the non-adiabatic theory of Allen, Heine and Cardona in VASP, with r²SCAN's electrons and harmonic phonons in the ground state's own cell: no result. In r²SCAN a phonon branch is imaginary or nearly so between the wave vectors that were calculated. Either the crystal is close to a distortion or the interpolation fails, and harmonic averages can't be trusted. A second run, in a wider supercell, could outlast the 20 hours that a run is given here."]}, "run_times": {"this_calculation": ["Our DFT code, r²SCAN single point (32 atoms, 36 k-points): 15 s on 4 vCPUs (AMD EPYC).", "Our DFT code, r²SCAN DFPT permittivity and Born charges with their ground state (32 atoms, 36 k-points, 96-point k-mesh for the field's response in a reduced basis): 5.3 min on 16 vCPUs (AMD EPYC).", "The learned potential PET-OMAD, relaxation, and quasi-harmonic phonons in supercells (32-atom unit cell): 6.9 min on 16 vCPUs (AMD EPYC).", "The learned potential PET-MAD, relaxation and elastic constants (32 atoms): 43 s on 16 vCPUs (AMD EPYC)."]}}